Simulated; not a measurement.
{"formula": "HfTi3N4", "space_group": "Pm-3m", "property": "vacancy", "of": {"defect": "N vacancy", "site": ["N", "1b", 0.5, 0.5, 0.5], "charge": 0}, "method": {"name": "r²SCAN supercell, relaxed in a fixed cell", "program": "dft", "known_error": "In 25 pure metals the vacancy's energy was 0.3 eV from the measured one on average and up to 1.1 eV off; no alloy or metallic compound was checked, and of magnetic compounds only two oxides, whose O vacancies were 0.3 and 0.9 eV too high."}, "notes": ["It is in a supercell of 72 atoms that repeats every 9.7 Å.", "In the compound the chemical potential of N is at most its element's, and wherever it is lower, the vacancy costs less by as much.", "An element's sites are numbered in the order in which the structure lists them.", "The values leave out spin–orbit coupling."], "caution": "The crystal's structure or ground state is in some doubt; see the notes after the results.", "structure": {"cell": {"a": 4.325}, "sites": [["Hf", "1a", 0, 0, 0], ["Ti", "3c", 0, 0.5, 0.5], ["N", "1b", 0.5, 0.5, 0.5], ["N", "3d", 0.5, 0, 0]], "relaxed_in": "r²SCAN", "starting_structure": "an ordered model of a disordered alloy, made by putting other elements into a structure from the Materials Project or the Crystallography Open Database and relaxing it with the learned potential PET-OMat"}, "values": {"formation_energy_with_its_atom_put_in_its_element_eV": 2.8, "the_same_with_no_atom_moved_eV": 3.1, "element_as": "N₂ molecules", "change_of_net_moment_muB": 0.0}, "ground_state": {"method": "r²SCAN", "program": "dft", "energy_above_hull_meV_per_atom": 37, "magnetic_order": "none"}, "notes_on_the_results": {"notes": ["Of the sites that DFT relaxed, the cheapest is N1.", "Relaxing moves the nearest atoms: 6 Ti by 0.11 Å outwards on average.", "A learned potential (PET-OMat) gave DFT its first guesses, and found no other low minimum by pushing the atoms around this vacancy. Also relaxed: N2, 0.50 eV higher (its largest move is Ti's 0.07 Å). That comparison is only on the relaxation's coarser k-points.", "The remaining notes are on the crystal's structure and ground state.", "Another structure of this formula, one from Alexandria in space group Cmmm, lies 6 meV per atom below the crystal."]}, "run_times": {"this_property": ["The learned potential PET-OMat, relaxations of a supercell with a vacancy (71 atoms, 2 defect positions): 27 s on 16 vCPUs (AMD EPYC).", "r²SCAN relaxation in a fixed cell, 3 runs (3×3×3 k-mesh): from 21 s (72 atoms, 4 steps) to 59 s (71 atoms, 4 steps) on 16 vCPUs (AMD EPYC), summing to 1.9 min.", "r²SCAN single point, 8 runs: from 19 s (71 atoms, 3×3×3 k-mesh) to 2.4 min (71 atoms, 6×6×6 k-mesh) on 16 vCPUs (AMD EPYC), summing to 7.3 min.", "r²SCAN single point (8 atoms, 243 k-points): 17 s on 4 vCPUs (AMD EPYC).", "Together these used 2.6 vCPU-hours.", "Its runs, timed or not, include those on the perfect crystal, but not any shared ones behind its element's energy."]}}